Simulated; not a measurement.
{"formula": "Zr2N", "space_group": "P4_2/mnm", "property": "surface energy and work function", "of": {"face": "(1 1 0)", "termination": "Zr, with Zr2N2 at 1.56 Å beneath it as cut"}, "method": {"name": "r²SCAN on a slab", "program": "dft", "known_error": "In our r²SCAN tests, work functions were 0.2 eV too low on average and up to 0.7 (37 faces of 16 crystals), and five elements' mean surface energies within 21% of measurement; compounds' are untested."}, "notes": ["The surface stress is rough: in our test on one face of a metal, it went from 0.8 to 1.9 N/m with the mesh and the thickness.", "The cut breaks 31.6 Zr–Zr (3.21 Å) and 7.9 Zr–N (2.27 Å) bonds per nm², for the two new faces together.", "The slab is bare and stoichiometric. A learned potential (PET-OMat) chose its cut and starting positions, from which r²SCAN relaxed it. A reconstruction may have been missed, and no other thickness was tried."], "values": {"surface_energy_J_per_m2": 2.17, "work_function_eV": 3.32, "tensile_surface_stress_averaged_over_directions_N_per_m": 1.6, "outer_atoms_move_out_from_slab_middle_A": {"Zr": -0.17}}, "structure": {"cell": {"a": 5.414, "c": 3.303}, "sites": [["Zr", "4f", 0.2967, 0.2967, 0], ["N", "2a", 0, 0, 0]], "relaxed_in": "r²SCAN", "starting_structure": "a calculated one from the Materials Project", "slab": {"atoms": 24, "thickness_A": 15.3, "surface_cell": {"a": 3.3, "b": 7.66, "gamma": 90.0}}}, "ground_state": {"method": "r²SCAN", "program": "dft", "energy_above_hull_meV_per_atom": 0, "magnetic_order": "none"}, "run_times": {"this_property": ["The learned potential PET-OMat, first guess at the structure, which DFT may not use (6 atoms): 7 s on 4 vCPUs (Intel Xeon).", "The learned potential PET-OMat, screening and relaxations of candidate slabs, 4 runs (at most 112 atoms): from 36 s (1 face) to 3.9 min (12 faces) on 16 vCPUs, summing to 6.0 min.", "r²SCAN relaxation in a fixed cell (24 atoms, 55 k-points, cell with vacuum, 6 steps): 47 s on 4 vCPUs (AMD EPYC 9R45).", "r²SCAN relaxation in a fixed cell, 2 runs (cell with vacuum): 23 s (30 atoms, 49 k-points, 5 steps) and 28 s (18 atoms, 77 k-points, 7 steps) on 16 vCPUs (AMD EPYC).", "r²SCAN single point, 3 runs: from 16 s (6 atoms, 2,000 k-points) to 72 s (24 atoms, 136 k-points, cell with vacuum) on 4 vCPUs, summing to 1.8 min.", "r²SCAN single point, 2 runs (cell with vacuum): 27 s (18 atoms, 170 k-points) and 30 s (30 atoms, 100 k-points) on 16 vCPUs (AMD EPYC).", "r²SCAN single point (6 atoms, 2,312 k-points): 24 s on 4 vCPUs (Intel Xeon 6975P-C).", "Together these used 2.3 vCPU-hours.", "These runs were for 3 cuts of its faces together."]}}